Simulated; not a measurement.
{"formula": "In2SnO5", "space_group": "Cmcm", "property": "doping limits", "method": {"name": "r²SCAN supercells of the charged native defects, at one k-point, corrected for their size, and set against HSE06's band edges", "program": "VASP 6.6.1, with our DFT code for the band edges and the permittivity, and pydefect 0.10.1 for the correction", "known_error": "Where two crystals' limits differed by 0.75 eV or more, the one with the lower value had reached the higher measured carrier density in 26 of 26 p-type pairs, mostly against three oxides, and 36 of 47 n-type ones, and in wide gaps the limits can be too hopeful by 0.7 eV or more."}, "notes": ["The limits are from vacancies of In, Sn and O; interstitial In, Sn and O; the antisites O on Sn, O on In, Sn on O, Sn on In, In on O and In on Sn. Net charges are in brackets, with any spin. With its electrons paired, each is taken at its usual charges, or, if it has none, at growing charges of both signs, up to one that is too great for it, and beyond 4 only as far as its ions' full charges lead. Unpaired electrons are tried where one of those states has a level for them. A listed state needn't be the defect's stable one anywhere in the gap, and at a high charge may include carriers that the host traps beside it. The supercell has 80 atoms, and its images lie 10.5 Å apart. There, at one mean-value k-point, away from Γ, VASP relaxed 124 defect structures with PBEsol, and then, with r²SCAN, each defect's best at each charge that it held. A relaxation stops, often at its first step in the second functional, once it is predicted to gain under 4 meV more in the first or 8 meV in the second, and that gain is counted. One that runs out of steps may have up to 50 meV left. The size correction (after Kumagai and Oba) uses a static permittivity of 8.4 to 12.8 by axis.", "A limit is the Fermi level at which the first of these native defects costs nothing, and says nothing of whether a dopant dissolves or is shallow.", "The remaining notes are on the crystal's structure and ground state.", "The gap of an oxide of Zn, Cd, In or tetravalent Sn in r²SCAN is often half the real one."], "caution": "Some of these results are doubtful; see the notes after them.", "structure": {"cell": {"a": 4.019, "b": 10.726, "c": 10.5}, "sites": [["Sn", "4c", 0, 0.182, 0.25], ["In", "8f", 0, 0.1379, 0.5668], ["O", "4c", 0, 0.7451, 0.25], ["O", "8f", 0, 0.0503, 0.1158], ["O", "8f", 0, 0.2995, 0.0866]], "relaxed_in": "r²SCAN", "starting_structure": "a guess, made by putting other elements into a known structure and scaling its cell"}, "values": {"host_band_gap_eV": 2.92, "p_type_limit_above_valence_band_eV": 2.11, "n_type_limit_below_conduction_band_eV": -0.93, "growth_for_these_limits": "the best for each doping"}, "ground_state": {"method": "r²SCAN", "program": "our DFT code", "energy_above_hull_meV_per_atom": 58, "magnetic_order": "none"}, "notes_on_the_results": {"notes": ["Aligned by the mean electrostatic potential, HSE06's valence-band top lies 0.70 eV below r²SCAN's, and its conduction-band bottom 0.23 eV above r²SCAN's, whose gap is 2.00 eV with the supercell's settings. These values leave out spin–orbit coupling, which hardly changes the ground state's gap. The chemical potentials are bounded by the crystal's competing phases, calculated in our DFT code with r²SCAN at 0 K, and by O₂ at 1000 K and 1 bar, with free energies from CODATA and the NIST-JANAF tables. Any lower form of its own formula is ignored. These energies put the crystal 58 meV per atom above its competing phases of other formulas, so it is taken as level with them, which narrows the chemical potentials' range or fixes them. No growth is in equilibrium with so unstable a crystal. Its own atoms' chemical potentials are on average 0.06 eV higher than those that are used, and one element's may be many times that, which could shift a limit either way.", "p-type limit: 2.11 eV, counted from the valence-band top into the gap. With the Fermi level there, Sn on In (+) costs nothing. This is with chemical potentials, counted from the elements at 0 K, of −2.98 eV for In, −3.41 eV for Sn and −1.10 eV for O, in equilibrium with O₂ gas at 1000 K and 1 bar, solid In₂O₃ from the Materials Project and solid SnO₂ from the Materials Project.", "In that growth, with the Fermi level at the valence-band top, the formation energies, in the order in which the donors would pin it, are −2.11 eV for Sn on In (+), −4.33 eV for interstitial In (3+), −4.54 eV for interstitial Sn (4+), −1.95 eV for the O vacancy (2+), −4.63 eV for In on O (5+), −1.54 eV for interstitial In (2+, spin 1/2), −2.20 eV for interstitial Sn (3+, spin 1/2), −2.93 eV for In on O (4+, spin 1/2), −4.37 eV for Sn on O (6+), −3.03 eV for Sn on O (5+, spin 1/2), −2.36 eV for Sn on O (4+), −1.62 eV for In on O (3+), −0.50 eV for interstitial Sn (2+), 0.41 eV for Sn on O (3+, spin 1/2), 0.37 eV for the O vacancy (+, spin 1/2), 2.13 eV for Sn on O (2+), 1.49 eV for interstitial In (+), 5.35 eV for O on In (2+, spin 1/2), 6.34 eV for O on Sn (2+, spin 1), 4.81 eV for In on O (+), 5.88 eV for O on In (+, spin 1) and 6.67 eV for O on Sn (+, spin 3/2). Sn on In (+) has 6 O at 2.03 to 2.24 Å, where In had 6 O at 2.08 to 2.37 Å.", "n-type limit: −0.93 eV, counted from the conduction-band bottom into the gap, and so inside the band. Only with the Fermi level there would In on Sn (−) cost nothing. This is with chemical potentials, counted from the elements at 0 K, of −0.42 eV for In, 0.00 eV for Sn and −2.80 eV for O, in equilibrium with elemental Sn, solid In₂O₃ from the Materials Project and solid SnO₂ from the Materials Project.", "In that growth, with the Fermi level at the conduction-band bottom, the formation energies, in the order in which the acceptors would pin it, are 0.93 eV for In on Sn (−), 3.66 eV for interstitial O (2−), 5.80 eV for the In vacancy (3−), 9.11 eV for the Sn vacancy (4−), 8.56 eV for the Sn vacancy (3−, spin 1/2), 6.18 eV for Sn on O (2−), 6.22 eV for the In vacancy (2−, spin 1/2), 9.38 eV for O on In (3−), 13.90 eV for O on Sn (4−), 4.13 eV for interstitial O (−, spin 1/2), 13.14 eV for O on Sn (3−, spin 1/2), 9.02 eV for O on In (2−, spin 1/2), 10.38 eV for O on Sn (2−), 10.01 eV for O on In (−) and 11.00 eV for O on Sn (−, spin 1/2). Where a defect costs more at a greater charge, by these energies it never takes that charge with the Fermi level in the gap. In on Sn (−) has 6 O at 2.05 to 2.23 Å, where Sn had 6 O at 1.99 to 2.13 Å.", "HSE06 often falls short in a gap this wide. DD-RSH-CAM, a hybrid whose exact exchange follows the crystal's screening in r²SCAN, puts the band edges 4.2 eV apart, by our DFT code and without spin–orbit coupling. In oxides that is often 0.5 eV or more too wide. With its edges in place of HSE06's, the same defects would give a p-type limit of 3.13 eV and an n-type limit of −0.63 eV. In our tests on four oxides and nitrides, published n-type limits lay within about 0.2 eV of DD-RSH-CAM's, and three p-type ones between the two hybrids'.", "O on Sn (4+), O on Sn (3+) and O on In (3+) are left out, since each doesn't hold that charge here, and takes electrons from the valence band or from distant atoms. In on O (2+), O on Sn (6−), O on Sn (5−), O on In (5−), O on In (4−), Sn on O (4−), Sn on O (−), Sn on O (3−), Sn on In (−), In on O (−), In on Sn (3−) and In on Sn (2−) are left out, since each doesn't hold that charge here, and gives electrons to the conduction band or to distant atoms. Whether a defect holds a charge was tested only in PBEsol or r²SCAN, so a state that is left out might be held with the Fermi level between r²SCAN's band edge and HSE06's. The n-type limit lies beyond r²SCAN's own band edge, so such a state could pin the Fermi level sooner. A hole or an electron in a wide orbital that is made of a band's own states is taken to move with that band's edge from r²SCAN to HSE06. The formation energies above include that change, which is 0.23 eV for interstitial Sn (3+, spin 1/2), 0.46 eV for interstitial In (+), 0.23 eV for interstitial In (2+, spin 1/2) and 0.23 eV for Sn on O (3+, spin 1/2). Far inside a band, a charge state that wasn't calculated can form first. So may one that the defect doesn't hold at the band's edge. Such a limit can therefore be too hopeful, by up to about 1 eV."]}, "run_times": {"this_property": ["Our DFT code, r²SCAN single point (16 atoms, 48 k-points): 8 s on 4 vCPUs (AMD EPYC).", "Our DFT code, HSE06 single point with band energies (16 atoms, 81 k-points, bands at 3 k-points): 2.0 min on 16 vCPUs (AMD EPYC).", "Our DFT code, r²SCAN single point with band energies (16 atoms, 96 k-points, bands at 4 k-points): 9 s on 4 vCPUs (AMD EPYC).", "Our DFT code, r²SCAN DFPT Γ-point phonons, permittivity and Born charges with their ground state (16 atoms, 80 k-points, further k-points of its own for the field's response): 72 s on 16 vCPUs (AMD EPYC).", "pydefect, finite-size charge corrections, 165 runs: 2 to 4 s each on 4 vCPUs, summing to 6.9 min.", "Our DFT code, r²SCAN DFPT permittivity and Born charges with their ground state (16 atoms, 80 k-points, further k-points of its own for the field's response): 47 s on 16 vCPUs (AMD EPYC).", "Our DFT code, RPA@r²SCAN dielectric matrix at one q-point with its ground state (16 atoms, 3 k-points, 944 empty bands, 150 eV screening cutoff): 15 s on 16 vCPUs (AMD EPYC).", "Our DFT code, DD-RSH-CAM single point (16 atoms, 81 k-points): 79 s on 16 vCPUs (AMD EPYC).", "Our DFT code, DD-RSH-CAM's screened stand-in single point with band energies (16 atoms, 81 k-points, bands at 3 k-points): 2.1 min on 16 vCPUs (AMD EPYC).", "Its runs, timed or not, include those on the perfect crystal, and any on an element, but not those behind its hull of competing phases."]}}